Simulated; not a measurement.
{"formula": "Na2PdO2", "space_group": "Cmc2_1", "property": "refractive index and optical absorption", "method": {"name": "r²SCAN by independent particles, moved to HSE06's gap, without excitons, local fields, phonons or spin–orbit coupling", "program": "dft", "known_error": "In our tests on 54 crystals with direct gaps over 1.2 eV, it missed the refractive index measured below the gap by 3% on average, while Abbe numbers were about a quarter too high, and absorption near the edge was often only half the measured."}, "notes": ["If this gap lies between the filled and the empty d levels of Pd, excitations within that shell can absorb light far below it.", "The onsets share the error of HSE06's gap. We have no test on such crystals, and in our tests on nine compounds of Pd, Pt or Ir without moments, none an oxide, fluoride or chloride, HSE06 missed the measured gap by 0.3 eV on average, either way.", "Coordinates of k are in the reciprocal axes of the conventional cell.", "The remaining notes are on the crystal's structure and ground state.", "In our tests on compounds of Rh, Ir, Pd, Pt or Au with oxygen or a halogen, the gap in r²SCAN was typically 30 to 50% narrower than HSE06's, which may itself be too wide."], "caution": "The crystal's structure or ground state is in some doubt; see the notes after the results.", "structure": {"cell": {"a": 3.024, "b": 10.23, "c": 8.329}, "sites": [["Na", "4a", 0, 0.1028, 0], ["Na", "4a", 0, 0.3492, 0.1818], ["Pd", "4a", 0, 0.3782, 0.8447], ["O", "4a", 0, 0.0111, 0.2527], ["O", "4a", 0, 0.2306, 0.444]], "relaxed_in": "r²SCAN", "starting_structure": "a calculated one from the Open Quantum Materials Database"}, "values": {"refractive_index_at_long_wavelengths": 2.0, "electronic_permittivity": 3.99, "refractive_index_at_589_nm": 2.07, "refractive_index_at_589_nm_by_polarisation": {"along a": 2.2, "along b": 2.03, "along c": 1.96}, "birefringence_at_long_wavelengths": 0.216, "birefringence_at_589_nm": 0.237, "abbe_number": 19, "onset_of_direct_absorption_at_1_per_μm_eV": 3.89, "onset_above_band_gap_eV": 0.51, "onset_of_direct_absorption_at_10_per_μm_eV": 3.96, "direct_absorption_at_589_nm_per_μm": 0, "efficiency_of_an_ideal_solar_cell_0.5_μm_thick_by_direct_absorption_percent": 0.1}, "ground_state": {"method": "r²SCAN", "program": "dft", "energy_above_hull_meV_per_atom": 8, "magnetic_order": "none"}, "notes_on_the_results": {"notes": ["Every transition is moved up by 1.54 eV, which makes the least direct gap 3.84 eV, as in HSE06. The band gap in HSE06 is 3.38 eV, and without phonons nothing is absorbed between the two.", "The transition across r²SCAN's least direct gap, at a point near k = (0.37, 0, 0), is forbidden or nearly so: its Kane energy 2|p|²/m is under 0.01 eV. The first transition at that point whose mean Kane energy is 1 eV or more lies 2.88 eV higher.", "The polarisations' onsets lie close together: their spread, from where one reaches 1 per μm to where all do, is 0.03 eV.", "Up to 11 eV, the mean ε₂, smoothed by 0.1 eV, has peaks of 2.2 at 4.1 eV, 7.5 at 6.0 eV, 6.4 at 6.6 eV and 6.9 at 7.3 eV.", "The remaining notes are on the crystal's structure and ground state.", "The crystal lies 8 meV per atom above another structure of this formula, one built by analogy with a form of Na₂PtO₂, in space group Immm."]}, "run_times": {"this_property": ["HSE06 single point with band energies (10 atoms, 96 k-points, bands at 4 k-points): 18 s on 16 vCPUs (Intel Xeon).", "r²SCAN single point with independent-particle optics (10 atoms, 144 k-points, 87 bands, k·p interpolation between the k-points): 49 s on 4 vCPUs (Intel Xeon).", "r²SCAN single point with independent-particle optics (10 atoms, 144 k-points, 1 k-point for the optics, 25 empty bands): 19 s on 4 vCPUs (Intel Xeon).", "Together these used 9.3 vCPU-minutes."]}}